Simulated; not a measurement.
{"formula": "Ba4SrH10", "space_group": "R-3m", "property": "Bader charges", "method": {"name": "r²SCAN, with Bader's analysis of the density", "program": "our DFT code", "known_error": "In our tests on over 100 crystals, our DFT code's and VASP's mean charges of an element differed by 0.01 e in the median, and by about 0.3 e at most, in perchlorates, where our DFT code's match a calculation with all the electrons."}, "notes": ["A Bader charge is not an oxidation state: in a salt it's usually smaller, and in an alloy it also counts how the atoms share the space.", "Our own script averages the atoms' charges, and gives any maximum of the density on a bond between two like atoms of a non-metal or metalloid to those atoms.", "The remaining notes are on the crystal's structure and ground state.", "The gap in r²SCAN is typically 20 to 30% too narrow, by our tests."], "values": {"mean_charges_e": {"Ba": 1.47, "Sr": 1.55, "H": -0.74}, "mean_basin_volumes_Å3": {"Ba": 29.2, "Sr": 21.1, "H": 16.2}}, "structure": {"cell": {"a": 4.416, "c": 54.015}, "sites": [["Ba", "6c", 0, 0, 0.2008], ["Ba", "6c", 0, 0, 0.3976], ["Sr", "3a", 0, 0, 0], ["H", "6c", 0, 0, 0.0467], ["H", "6c", 0, 0, 0.15], ["H", "6c", 0, 0, 0.2517], ["H", "6c", 0, 0, 0.3473], ["H", "6c", 0, 0, 0.4485]], "relaxed_in": "r²SCAN", "starting_structure": "a calculated one from the Alexandria database"}, "ground_state": {"method": "r²SCAN", "program": "our DFT code", "energy_above_hull_meV_per_atom": 46, "magnetic_order": "none"}, "run_times": {"this_property": ["Our DFT code, r²SCAN single point with Bader charges (15 atoms, 169 k-points): 19 s on 4 vCPUs (Intel Xeon)."]}}